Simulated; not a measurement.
{"formula": "NH4Li(NH3)4PNH2S3·NH3", "space_group": "P-1", "property": "Bader charges", "method": {"name": "r²SCAN+rVV10, with Bader's analysis of the density", "program": "our DFT code", "known_error": "In our tests on over 100 crystals, our DFT code's and VASP's mean charges of an element differed by 0.01 e in the median, and by about 0.3 e at most, in perchlorates, where our DFT code's match a calculation with all the electrons."}, "notes": ["Sites are numbered by element in the order of the structure's list, and are given only where an element's atoms differ by 0.05 e or more.", "A Bader charge is not an oxidation state: in a salt it's usually smaller, and in an alloy it also counts how the atoms share the space.", "Our own script averages the atoms' charges, and gives any maximum of the density on a bond between two like atoms of a non-metal or metalloid to those atoms.", "The remaining notes are on the crystal's structure and ground state.", "In a crystal of molecules, the gap in r²SCAN+rVV10 was typically 35 to 45% narrower than by G₀W₀ in our tests."], "values": {"mean_charges_e": {"Li": 0.89, "P": 2.14, "N": -1.25, "H": 0.41, "S": -0.98}, "charges_of_unlike_sites_e": {"N1": -1.21, "N2": -1.16, "N3": -1.21, "N4": -1.21, "N5": -1.52, "N6": -1.21, "N7": -1.21, "H1": 0.38, "H2": 0.4, "H3": 0.39, "H4": 0.39, "H5": 0.4, "H6": 0.42, "H7": 0.4, "H8": 0.39, "H9": 0.4, "H10": 0.39, "H11": 0.39, "H12": 0.39, "H13": 0.53, "H14": 0.4, "H15": 0.42, "H16": 0.39, "H17": 0.39, "H18": 0.46, "H19": 0.4, "H20": 0.47, "H21": 0.46}, "mean_basin_volumes_Å3": {"Li": 3.2, "P": 8.5, "N": 17.6, "H": 3.7, "S": 32.2}}, "structure": {"cell": {"a": 7.046, "b": 7.031, "c": 13.005, "alpha": 87.92, "beta": 88.39, "gamma": 74.45}, "sites": [["Li", "2i", 0.0637, 0.28, 0.4141], ["P", "2i", 0.4519, 0.683, 0.8008], ["N", "2i", 0.0086, 0.4571, 0.6688], ["N", "2i", 0.0161, 0.1758, 0.915], ["N", "2i", 0.128, 0.0652, 0.3031], ["N", "2i", 0.1793, 0.7668, 0.5083], ["N", "2i", 0.2629, 0.6772, 0.8836], ["N", "2i", 0.3172, 0.2367, 0.4954], ["N", "2i", 0.3741, 0.8499, 0.0961], ["H", "2i", 0.0085, 0.6768, 0.1003], ["H", "2i", 0.0024, 0.033, 0.2811], ["H", "2i", 0.0217, 0.3411, 0.6223], ["H", "2i", 0.0622, 0.1512, 0.9887], ["H", "2i", 0.0997, 0.548, 0.2785], ["H", "2i", 0.1291, 0.1033, 0.8681], ["H", "2i", 0.1395, 0.4307, 0.7055], ["H", "2i", 0.1625, 0.9028, 0.4745], ["H", "2i", 0.1367, 0.6797, 0.8469], ["H", "2i", 0.1719, 0.1446, 0.2442], ["H", "2i", 0.2635, 0.6698, 0.458], ["H", "2i", 0.2357, 0.9359, 0.3073], ["H", "2i", 0.2245, 0.8464, 0.0899], ["H", "2i", 0.2642, 0.7633, 0.5711], ["H", "2i", 0.2952, 0.5618, 0.9359], ["H", "2i", 0.3433, 0.3509, 0.5334], ["H", "2i", 0.3567, 0.1185, 0.5454], ["H", "2i", 0.3808, 0.9933, 0.1043], ["H", "2i", 0.4158, 0.2094, 0.4351], ["H", "2i", 0.4317, 0.7657, 0.1608], ["H", "2i", 0.455, 0.7919, 0.0319], ["S", "2i", 0.3185, 0.3405, 0.1018], ["S", "2i", 0.3692, 0.9477, 0.7271], ["S", "2i", 0.4932, 0.545, 0.2968]], "relaxed_in": "r²SCAN+rVV10", "starting_structure": "a measured one from the Crystallography Open Database"}, "ground_state": {"method": "r²SCAN+rVV10", "program": "our DFT code", "energy_above_hull_meV_per_atom": 0, "magnetic_order": "none"}, "notes_on_the_results": {"notes": ["The remaining notes are on the crystal's structure and ground state.", "Its volume ends 6% smaller than in the measured structure from which it began. The calculation leaves out thermal and zero-point expansion."]}, "run_times": {"this_property": ["Our DFT code, r²SCAN+rVV10 single point with Bader charges (66 atoms, 72 k-points): 39 s on 16 vCPUs (AMD EPYC)."]}}